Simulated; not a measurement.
{"material": "amorphous SiO₂/largely crystalline HfO₂ with an oxide layer of Tl, at 10.9×10¹⁴ cations/cm²", "family": "thinner and thicker dipole layers between amorphous silica and largely crystalline hafnia", "design": {"dopant": "Tl", "codopant": null, "share": 50, "cations": 12}, "added_cations_1e14_per_cm2": {"Tl": 10.88}, "method": "Learned potentials made this structure. NEP89 quenched the two films, and PET-MAD relaxed them, and then, with every mass set to 25 u, melted the middle of the stack at 5000 K, held it at 3200 K for 4.5 ps, cooled it to 1400 K in 9 ps and then to 100 K, and relaxed it. r²SCAN at 500 eV (PAW, Γ point, dipole correction) then relaxed it for up to 12 steps, towards 0.12 eV/Å. Atoms tagged 0 stayed where the potentials put them, and those tagged 2 moved as one body. The undoped stacks' and crystalline oxides' values were calculated beforehand in the DFT code, with the same PAW files. A threshold shift is the vacuum step of a blank, which is the same stack with a layer of HfO₂, less this stack's. The blank's layer has as many cations as this one. What HSE06 adds to the blank is taken from a blank with eight. No cell was tested for whether bonds still join the silica to the hafnia.", "check_against_measurements": "At this dose the method failed its check. With La, Al and Y, mean shifts from the blank were 0.37 V off, where predicting no shift gives 0.29, though the three came out in the measured order. From the stack with no layer, which wasn't the check's zero, they were 0.20 V off. The measured values were interpolated or scaled from other doses, and the other elements and quantities are unchecked at this one. No measured shift was compared for Tl.", "limits": "There is no silicon channel, gate metal or fixed charge, and the layer was put at the interface by hand. The potentials have no explicit long-range electrostatics. PET-MAD's energies favour large dipoles more than r²SCAN's do, so it probably exaggerates differences between layers. The slab's free faces can set its gap. The melt's height is fixed by an assumed volume for each oxide, which the added thickness mostly repeats.", "note": "This is one small glass. Its step scatters from glass to glass by 0.6 to 1.2 V, depending on the layer, so only the mean of many is a prediction. A state's shares are as the DFT code divides it among the atoms, and another division would give other shares.", "zero_of_the_shifts": "The blank only adds HfO₂ to HfO₂, which should shift nothing, yet its vacuum step lies 0.41 ± 0.05 V from that of the stack with no layer, for an unknown cause. So the zero of these shifts is unsure by about that much, and those from the blank were mostly more negative than the measured ones.", "threshold_shift_of_all_cells_V": {"mean": -1.462, "standard_error": 0.076, "cells": 119, "mean_from_the_stack_with_no_layer": -1.042}, "r2SCAN": {"vacuum_step_hafnia_less_silica_eV": -0.34, "slab_gap_eV": 2.759, "highest_filled_state_shares": {"O": 0.54, "Si": 0.01, "Hf": 0.03, "Tl": 0.43}, "lowest_empty_state_shares": {"O": 0.29, "Si": 0.01, "Hf": 0.01, "Tl": 0.69}, "threshold_shift_V": -1.374, "largest_force_left_eV_per_angstrom": 0.154, "dopants": {"Tl": {"effective_coordination_number": 2.61, "oxygen_bond_angstrom": 2.533, "share_of_its_oxygens_on_Si": 0.6, "share_of_its_oxygens_on_Hf": 0.4}}, "Si_O_Si_bridges": 45, "oxygens_on_one_Si": 6, "O_O_bonds": 0}, "structure_from_the_learned_potentials": {"cell_angstrom": [10.5, 10.5, 31.0], "elements": "O Si Si O O Si Si O O Si O O O O O O Si Si O O O O O Si O O O O O Si O O Si Si Si O O O O O Si O Si O O Si O Si O O O O O O Si Si Si O Si O Si O O O O O Si Si Si O O O O O O O Hf O O Hf Hf O Hf O Hf O O Hf O O O Hf O O Hf O Hf O O Hf O O O O Hf O O O Hf Hf O O O Hf O Hf O Hf O O O Hf O Hf O Hf O O O Hf O O Hf O O Hf O Hf O O O Hf O O Tl Tl Tl O Tl Tl O Tl Tl O Tl O O Tl O Tl Tl Tl", "tags": "011101101001001000001100111100000101100011010011010001100011010011011000122121121211212112122221111211222212211222212111211221121211122122112122111111111111111111", "positions_angstrom": [[3.617, 1.126, 7.62], [1.678, 1.579, 13.888], [10.128, 0.613, 11.934], [7.408, 0.8, 10.098], [2.63, 7.328, 5.794], [8.4, 8.795, 12.236], [3.479, 0.791, 11.459], [6.095, 4.151, 6.03], [6.852, 8.712, 12.599], [1.507, 3.139, 6.416], [9.418, 0.23, 6.247], [1.768, 8.146, 10.136], [2.141, 4.634, 6.177], [0.182, 6.115, 6.239], [6.08, 3.011, 10.419], [10.441, 2.784, 6.084], [6.279, 2.517, 6.221], [1.749, 6.162, 6.57], [7.219, 9.412, 7.099], [8.988, 1.961, 8.17], [3.13, 9.702, 11.671], [0.255, 1.712, 12.922], [2.459, 2.173, 5.52], [8.832, 9.543, 7.2], [6.291, 6.273, 13.669], [4.939, 7.288, 11.548], [7.156, 2.075, 12.588], [1.284, 7.551, 12.511], [9.32, 8.074, 6.804], [2.61, 7.685, 8.889], [4.846, 8.746, 6.56], [6.202, 2.205, 7.82], [6.778, 5.261, 7.021], [5.678, 7.603, 13.012], [9.443, 6.507, 7.175], [9.873, 1.381, 10.52], [5.098, 0.82, 11.418], [1.699, 2.822, 8.011], [9.465, 6.393, 8.807], [7.808, 2.2, 5.769], [10.357, 6.706, 12.703], [7.005, 6.418, 10.245], [3.26, 8.761, 6.337], [8.682, 8.33, 10.697], [5.09, 1.649, 5.504], [9.194, 1.832, 6.545], [2.877, 1.534, 10.102], [1.764, 8.809, 11.587], [9.324, 9.931, 8.698], [9.61, 6.065, 11.317], [3.969, 6.852, 9.203], [2.619, 8.9, 7.814], [6.53, 4.688, 8.521], [9.285, 7.834, 13.215], [6.524, 1.641, 11.215], [3.077, 2.262, 8.647], [6.088, 8.315, 7.466], [6.265, 6.781, 6.976], [8.624, 6.776, 10.194], [8.813, 10.344, 12.471], [3.602, 1.123, 5.989], [2.894, 1.631, 12.716], [8.343, 5.433, 6.676], [1.749, 6.509, 8.177], [4.776, 8.407, 14.053], [0.64, 9.931, 11.627], [5.746, 3.326, 8.898], [8.849, 0.862, 9.362], [5.461, 7.144, 10.037], [5.972, 8.356, 9.099], [3.092, 10.142, 5.486], [4.138, 3.494, 8.747], [8.892, 7.773, 20.23], [0.251, 7.941, 23.49], [0.299, 9.693, 25.445], [8.642, 6.297, 18.048], [1.665, 9.691, 23.97], [3.348, 2.638, 18.136], [3.698, 4.784, 20.427], [6.914, 2.684, 23.988], [2.284, 6.203, 19.816], [5.503, 0.939, 23.5], [8.052, 2.887, 19.938], [6.518, 4.37, 19.677], [9.506, 4.435, 25.08], [6.722, 2.748, 21.874], [8.358, 9.688, 25.51], [0.133, 4.388, 21.424], [1.169, 4.327, 19.647], [8.025, 4.434, 23.702], [8.869, 4.91, 20.636], [6.914, 6.185, 23.988], [3.101, 9.689, 25.504], [8.36, 6.188, 25.51], [1.665, 2.69, 23.967], [6.726, 9.634, 21.824], [5.299, 8.107, 21.34], [2.791, 6.001, 17.955], [6.935, 1.017, 19.843], [6.917, 9.686, 23.984], [1.57, 9.815, 21.846], [4.36, 10.002, 20.836], [5.544, 2.684, 25.461], [5.498, 4.434, 23.502], [1.664, 6.191, 23.97], [2.78, 7.941, 23.686], [1.767, 1.029, 19.901], [8.029, 7.936, 23.697], [9.504, 7.937, 25.08], [5.388, 4.303, 21.343], [6.279, 6.209, 21.681], [5.5, 7.93, 23.501], [8.359, 2.684, 25.514], [9.506, 0.938, 25.079], [5.545, 6.183, 25.461], [9.918, 7.867, 18.233], [0.249, 4.44, 23.488], [5.64, 0.955, 21.397], [1.529, 2.791, 21.852], [1.64, 2.92, 14.743], [0.301, 2.69, 25.446], [2.504, 9.462, 20.004], [4.333, 2.423, 21.026], [4.247, 4.438, 25.082], [5.544, 9.687, 25.451], [2.674, 2.896, 19.946], [3.007, 9.871, 18.151], [2.782, 0.939, 23.684], [8.892, 2.881, 18.274], [4.247, 7.937, 25.082], [3.524, 7.646, 20.573], [1.36, 5.964, 21.758], [0.395, 0.948, 21.411], [2.778, 4.443, 23.686], [0.3, 6.188, 25.446], [7.934, 9.562, 19.905], [0.253, 0.944, 23.488], [4.249, 0.937, 25.081], [8.638, 9.375, 18.066], [9.569, 2.548, 21.218], [8.031, 0.937, 23.694], [7.664, 6.271, 19.782], [3.102, 2.69, 25.497], [3.102, 6.191, 25.501], [5.478, 4.026, 13.345], [2.61, 8.196, 16.297], [4.883, 0.718, 17.633], [6.363, 7.983, 19.67], [4.421, 4.54, 17.22], [0.702, 3.927, 10.765], [1.667, 0.22, 14.697], [5.49, 0.206, 14.234], [6.014, 7.288, 16.046], [1.167, 7.946, 19.353], [10.346, 4.373, 17.297], [9.496, 10.432, 20.579], [0.153, 5.417, 13.571], [9.521, 9.962, 15.537], [0.195, 8.174, 16.491], [2.295, 5.18, 14.667], [1.314, 1.197, 17.131], [9.2, 3.494, 14.284]]}, "structure_after_r2SCAN": {"cell_angstrom": [10.5, 10.5, 31.0], "elements": "O Si Si O O Si Si O O Si O O O O O O Si Si O O O O O Si O O O O O Si O O Si Si Si O O O O O Si O Si O O Si O Si O O O O O O Si Si Si O Si O Si O O O O O Si Si Si O O O O O O O Hf O O Hf Hf O Hf O Hf O O Hf O O O Hf O O Hf O Hf O O Hf O O O O Hf O O O Hf Hf O O O Hf O Hf O Hf O O O Hf O Hf O Hf O O O Hf O O Hf O O Hf O Hf O O O Hf O O Tl Tl Tl O Tl Tl O Tl Tl O Tl O O Tl O Tl Tl Tl", "tags": "011101101001001000001100111100000101100011010011010001100011010011011000122121121211212112122221111211222212211222212111211221121211122122112122111111111111111111", "positions_angstrom": [[3.617, 1.126, 7.62], [1.698, 1.627, 13.871], [10.068, 0.572, 11.983], [7.401, 0.797, 10.1], [2.63, 7.328, 5.794], [8.36, 8.744, 12.314], [3.505, 0.832, 11.475], [6.095, 4.151, 6.03], [6.83, 8.572, 12.729], [1.507, 3.139, 6.416], [9.418, 0.23, 6.247], [1.811, 8.204, 10.141], [2.141, 4.634, 6.177], [0.182, 6.115, 6.239], [6.07, 3.004, 10.414], [10.441, 2.784, 6.084], [6.279, 2.517, 6.221], [1.749, 6.162, 6.57], [7.219, 9.412, 7.099], [8.988, 1.961, 8.17], [3.125, 9.75, 11.762], [0.216, 1.638, 13.006], [2.459, 2.173, 5.52], [8.832, 9.543, 7.2], [6.565, 6.008, 13.439], [4.967, 7.191, 11.535], [7.238, 2.144, 12.551], [1.323, 7.558, 12.513], [9.32, 8.074, 6.804], [2.61, 7.685, 8.889], [4.846, 8.746, 6.56], [6.202, 2.205, 7.82], [6.778, 5.261, 7.021], [5.752, 7.326, 12.995], [9.443, 6.507, 7.175], [9.854, 1.339, 10.564], [5.113, 0.854, 11.467], [1.699, 2.822, 8.011], [9.465, 6.393, 8.807], [7.808, 2.2, 5.769], [10.399, 6.706, 12.701], [7.033, 6.41, 10.209], [3.26, 8.761, 6.337], [8.654, 8.311, 10.762], [5.09, 1.649, 5.504], [9.194, 1.832, 6.545], [2.906, 1.512, 10.089], [1.773, 8.837, 11.604], [9.324, 9.931, 8.698], [9.671, 6.078, 11.318], [3.969, 6.852, 9.203], [2.619, 8.9, 7.814], [6.53, 4.688, 8.521], [9.319, 7.803, 13.261], [6.541, 1.655, 11.229], [3.077, 2.262, 8.647], [6.088, 8.315, 7.466], [6.265, 6.781, 6.976], [8.65, 6.768, 10.21], [8.758, 10.301, 12.527], [3.602, 1.123, 5.989], [2.849, 1.746, 12.653], [8.343, 5.433, 6.676], [1.749, 6.509, 8.177], [4.776, 7.797, 14.171], [0.606, 9.906, 11.678], [5.746, 3.326, 8.898], [8.849, 0.863, 9.375], [5.484, 7.116, 10.02], [5.972, 8.356, 9.099], [3.092, 10.142, 5.486], [4.138, 3.494, 8.747], [9.36, 8.13, 20.747], [0.696, 8.326, 24.026], [0.745, 10.077, 25.981], [9.156, 6.62, 18.602], [2.111, 10.076, 24.506], [3.715, 3.029, 18.63], [4.134, 5.149, 20.974], [7.36, 3.069, 24.525], [2.734, 6.58, 20.421], [5.948, 1.324, 24.036], [8.48, 3.265, 20.48], [6.955, 4.748, 20.205], [9.951, 4.82, 25.617], [7.167, 3.127, 22.4], [8.803, 10.073, 26.046], [0.569, 4.755, 21.963], [1.602, 4.716, 20.185], [8.471, 4.819, 24.238], [9.291, 5.279, 21.214], [7.359, 6.57, 24.524], [3.546, 10.074, 26.04], [8.805, 6.573, 26.046], [2.11, 3.075, 24.503], [7.174, 10.017, 22.357], [5.776, 8.49, 21.878], [3.217, 6.369, 18.516], [7.388, 1.388, 20.356], [7.363, 10.071, 24.52], [2.051, 10.219, 22.369], [4.821, 10.376, 21.362], [5.989, 3.069, 25.997], [5.944, 4.818, 24.038], [2.109, 6.576, 24.506], [3.226, 8.326, 24.222], [2.134, 1.408, 20.374], [8.474, 8.321, 24.233], [9.95, 8.322, 25.616], [5.832, 4.679, 21.875], [6.732, 6.586, 22.208], [5.945, 8.315, 24.038], [8.804, 3.069, 26.05], [9.952, 1.322, 25.615], [5.99, 6.567, 25.997], [10.414, 8.209, 18.78], [0.694, 4.824, 24.025], [6.099, 1.329, 21.925], [1.98, 3.164, 22.378], [1.576, 2.998, 14.673], [0.747, 3.075, 25.982], [2.979, 9.841, 20.564], [4.789, 2.786, 21.503], [4.693, 4.823, 25.618], [5.989, 10.071, 25.987], [3.105, 3.27, 20.469], [3.442, 10.244, 18.678], [3.228, 1.323, 24.22], [9.294, 3.281, 18.799], [4.693, 8.322, 25.618], [3.994, 8.02, 21.12], [1.801, 6.344, 22.293], [0.825, 1.32, 21.955], [3.224, 4.828, 24.222], [0.746, 6.573, 25.983], [8.408, 9.932, 20.417], [0.699, 1.329, 24.024], [4.694, 1.322, 25.617], [9.276, 9.802, 18.638], [10.028, 2.924, 21.705], [8.476, 1.322, 24.23], [8.122, 6.637, 20.316], [3.547, 3.074, 26.033], [3.547, 6.576, 26.038], [5.724, 3.69, 13.62], [3.209, 8.265, 17.04], [5.311, 1.113, 18.032], [6.843, 8.366, 20.204], [4.765, 4.909, 17.626], [0.903, 3.875, 11.27], [1.882, 0.258, 14.658], [4.432, -0.372, 14.68], [6.764, 6.996, 15.758], [1.641, 8.326, 19.916], [10.685, 4.716, 17.756], [9.86, 10.768, 21.321], [0.263, 5.426, 13.57], [10.191, 9.819, 15.633], [0.811, 8.309, 17.059], [2.342, 5.315, 14.947], [1.766, 1.361, 17.703], [9.532, 3.53, 14.65]]}, "run_times": ["melt and quench of 2 cells with the learned potential PET-MAD, 64 runs (162 atoms): 2,665 to 5,609 s each on 4 vCPUs (AMD EPYC, Intel Xeon).", "r²SCAN relaxation, 119 runs (162 atoms): 107 to 829 s each on 16 vCPUs (AMD EPYC, Intel Xeon).", "HSE06 single point, 4 runs (162 atoms): 426 to 900 s each on 16 vCPUs (AMD EPYC, Intel Xeon)."]}